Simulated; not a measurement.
{"formula": "Sr2SnAsP", "space_group": "P2_1/m", "property": "Bader charges", "method": {"name": "r²SCAN+rVV10, with Bader's analysis of the density", "program": "our DFT code", "known_error": "In our tests on over 100 crystals, our DFT code's and VASP's mean charges of an element differed by 0.01 e in the median, and by about 0.3 e at most, in perchlorates, where our DFT code's match a calculation with all the electrons."}, "notes": ["Sites are numbered by element in the order of the structure's list, and are given only where an element's atoms differ by 0.05 e or more.", "A Bader charge is not an oxidation state: in a salt it's usually smaller, and in an alloy it also counts how the atoms share the space.", "Our own script averages the atoms' charges, and gives any maximum of the density on a bond between two like atoms of a non-metal or metalloid to those atoms.", "The values leave out spin–orbit coupling."], "caution": "The crystal's structure or ground state is in some doubt; see the notes after the results.", "structure": {"cell": {"a": 6.763, "b": 4.283, "c": 10.916, "beta": 106.29}, "sites": [["Sr", "2e", 0.1838, 0.25, 0.3844], ["Sr", "2e", 0.7771, 0.25, 0.0197], ["Sn", "2e", 0.334, 0.25, 0.7642], ["As", "2e", 0.6866, 0.25, 0.391], ["P", "2e", 0.977, 0.25, 0.8144]], "relaxed_in": "r²SCAN+rVV10", "starting_structure": "a calculated one from the Alexandria database"}, "values": {"mean_charges_e": {"Sr": 1.41, "Sn": 0.13, "As": -1.25, "P": -1.7}, "charges_of_unlike_sites_e": {"Sr1": 1.46, "Sr2": 1.36}, "mean_basin_volumes_Å3": {"Sr": 21.1, "Sn": 33.8, "As": 38.6, "P": 37.1}}, "ground_state": {"method": "r²SCAN+rVV10", "program": "our DFT code", "energy_above_hull_meV_per_atom": 85, "magnetic_order": "none"}, "notes_on_the_results": {"notes": ["The remaining notes are on the crystal's structure and ground state.", "At its size, the gap in r²SCAN+rVV10 is typically 20 to 40% too narrow, by our tests, and can be under half the real one."]}, "run_times": {"this_property": ["Our DFT code, r²SCAN+rVV10 single point with Bader charges (10 atoms, 140 k-points): 15 s on 16 vCPUs (AMD EPYC)."]}}